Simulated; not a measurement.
{"formula": "BaScTe2F", "space_group": "P4/mmm", "property": "band gap under pressure", "method": {"name": "r²SCAN+rVV10, from cells of slightly less and more volume with the shape and atoms relaxed, at 0 K", "program": "dft", "known_error": "In our tests of r²SCAN on nine mostly stiff crystals without moments, the gap's dE/d ln V was on average 1.0 eV from the measured one and its dE/dP 7 meV per GPa, though a soft crystal's error per GPa can be many times that."}, "notes": ["The slopes leave out spin–orbit coupling, which can change them."], "caution": "The crystal's structure or ground state is in some doubt; see the notes after the results.", "structure": {"cell": {"a": 5.786, "c": 4.179}, "sites": [["Ba", "1a", 0, 0, 0], ["Sc", "1d", 0.5, 0.5, 0.5], ["Te", "2e", 0, 0.5, 0.5], ["F", "1c", 0.5, 0.5, 0]], "relaxed_in": "r²SCAN+rVV10", "starting_structure": "a calculated one from the Alexandria database"}, "values": {"gap_slope_with_pressure_meV_per_GPa": -22.6, "gap_slope_with_log_volume_eV": 1.26, "least_direct_gap_slope_with_log_volume_eV": 1.26, "hydrostatic_bulk_modulus_GPa": 55.9}, "ground_state": {"method": "r²SCAN+rVV10", "program": "dft", "energy_above_hull_meV_per_atom": 55, "band_gap_eV": 0.46, "band_gap_with_spin_orbit_eV": 0.44, "magnetic_order": "none"}, "notes_on_the_results": {"notes": ["With 2% less and more volume (steps of 0.02 in ln V), and the shape and atoms relaxed, the pressure changes by +1.17 and −1.07 GPa, which is a bulk modulus of 55.9 GPa. Each 1% of volume changes a by 0.34% and c by 0.31%.", "The r²SCAN+rVV10 gap changes by −27 meV when squeezed and by +24 meV when stretched, so dE/d ln V is 1.26 eV and dE/dP is −22.6 meV per GPa.", "The gap stays direct, so the least direct gap has nearly the same slope.", "The remaining notes are on the crystal's structure and ground state.", "In r²SCAN+rVV10, a gap as narrow as this crystal's is often half the real one, or less."]}, "run_times": {"this_property": ["r²SCAN+rVV10 relaxation in a fixed cell, 5 runs (5 atoms, 300 k-points, 1 step): 11 to 23 s each on 4 vCPUs (Intel Xeon), summing to 93 s.", "r²SCAN+rVV10 single point with band energies, 3 runs (5 atoms, 160 k-points, bands at 58 k-points): 8 to 19 s each on 4 vCPUs (Intel Xeon), summing to 45 s.", "Together these used 9.2 vCPU-minutes."]}}